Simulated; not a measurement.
{"material": "amorphous SiO₂/largely crystalline HfO₂ with an oxide layer of 75% Nb and 25% Te", "family": "dipole layers between amorphous silica and largely crystalline hafnia", "design": {"dopant": "Te", "codopant": "Nb", "share": 75}, "added_cations_1e14_per_cm2": {"Nb": 5.44, "Te": 1.81}, "method": "Learned potentials made this structure. NEP89 quenched the two films, and PET-MAD relaxed them, and then, with every mass set to 25 u, melted the middle of the stack at 5000 K, held it at 3200 K for 4.5 ps, cooled it to 1400 K in 9 ps and then to 100 K, and relaxed it. r²SCAN at 500 eV (PAW, Γ point, dipole correction) then relaxed it for up to 12 steps, towards 0.12 eV/Å. Atoms tagged 0 stayed where the potentials put them, and those tagged 2 moved as one body. The undoped stacks' and crystalline oxides' values were calculated beforehand in the DFT code, with the same PAW files. A threshold shift is the vacuum step of a blank, which is the same stack with a layer of HfO₂, less this stack's.", "check_against_measurements": "This method missed its check: for six elements, differences between mean shifts were 0.32 V off, where 0.25 was allowed and predicting no change gives 0.44. That supports a large change's direction, and not its size. The other quantities are unchecked. No measured shift was compared for Nb. No measured shift was compared for Te.", "limits": "There is no silicon channel, gate metal or fixed charge, and the layer was put at the interface by hand. The potentials have no explicit long-range electrostatics. PET-MAD's energies favour large dipoles more than r²SCAN's do, so it probably exaggerates differences between layers. The slab's free faces can set its gap. The melt's height is fixed by an assumed volume for each oxide, which the added thickness mostly repeats.", "note": "This is one small glass. Its step scatters from glass to glass by 0.6 to 1.2 V, depending on the layer, so only the mean of many is a prediction. A state's shares are as the DFT code divides it among the atoms, and another division would give other shares.", "zero_of_the_shifts": "The blank only adds HfO₂ to HfO₂, which should shift nothing, yet its vacuum step lies 0.26 ± 0.05 V from that of the stack with no layer, for an unknown cause. So the zero of these shifts is unsure by about that much, and those from the blank were mostly more negative than the measured ones.", "threshold_shift_of_all_cells_V": {"mean": -0.487, "standard_error": 0.064, "cells": 126, "mean_from_the_stack_with_no_layer": -0.21}, "r2SCAN": {"vacuum_step_hafnia_less_silica_eV": 0.062, "slab_gap_eV": 2.733, "highest_filled_state_shares": {"O": 0.95, "Si": 0.0, "Hf": 0.05, "Nb": 0.0, "Te": 0.0}, "lowest_empty_state_shares": {"O": 0.45, "Si": 0.05, "Hf": 0.0, "Nb": 0.01, "Te": 0.49}, "threshold_shift_V": -1.49, "largest_force_left_eV_per_angstrom": 0.079, "dopants": {"Nb": {"effective_coordination_number": 4.65, "oxygen_bond_angstrom": 1.916, "share_of_its_oxygens_on_Si": 0.25, "share_of_its_oxygens_on_Hf": 0.68}, "Te": {"effective_coordination_number": 2.96, "oxygen_bond_angstrom": 1.892, "share_of_its_oxygens_on_Si": 0.5, "share_of_its_oxygens_on_Hf": 0.33}}, "Si_O_Si_bridges": 41, "oxygens_on_one_Si": 14, "O_O_bonds": 0}, "structure_from_the_learned_potentials": {"cell_angstrom": [10.5, 10.5, 30.0], "elements": "O Si Si Si O O O Si O O O Si Si O Si O Si Si Si O Si O O Si O O O Si Si O O O O O Si O O Si O O Si O O O O Si O O Si O O O O Si O Si O O O Si Si O O Si O O O O O O O O O O O O O O O Hf O O O Hf O O O Hf O O Hf O Hf O O O O Hf O O O Hf O O Hf O O Hf Hf Hf O O O Hf O Hf O O O O O Hf Hf Hf Hf O O O Hf Hf O O Hf O O O Hf Hf Hf O Hf O O O O O O Nb Nb Nb O Te Nb Te O O O O O O O Nb O O O O O O O O Nb", "tags": "001111000001101110010001101001100011101001111100110101001111100011011110122121111112121212212111211222211221211221212212121221111222122211212221111111111111111111111111111", "positions_angstrom": [[3.377, 3.662, 6.023], [4.443, 4.417, 7.007], [7.272, 6.706, 9.157], [6.88, 2.858, 11.591], [0.169, 7.967, 12.517], [2.427, 7.067, 11.467], [4.053, 10.207, 8.472], [3.452, 9.07, 7.469], [10.32, 10.194, 5.837], [0.429, 7.787, 7.12], [9.6, 4.135, 7.335], [3.036, 2.328, 14.22], [4.797, 9.839, 9.914], [0.727, 4.237, 5.38], [4.141, 6.798, 14.53], [4.103, 0.449, 10.865], [1.248, 8.188, 11.35], [1.226, 7.245, 8.469], [0.24, 4.218, 8.453], [4.142, 9.707, 13.071], [5.361, 7.169, 6.952], [0.87, 9.965, 8.292], [9.397, 2.346, 5.346], [7.866, 9.558, 10.203], [0.347, 1.423, 10.253], [4.699, 8.564, 6.565], [8.859, 0.836, 13.899], [9.644, 3.925, 5.748], [10.428, 0.563, 8.967], [1.91, 9.663, 11.558], [9.039, 10.359, 9.46], [4.219, 6.012, 6.884], [7.773, 5.666, 7.979], [6.551, 6.678, 5.96], [3.152, 0.061, 12.114], [5.602, 3.207, 10.622], [10.284, 3.912, 9.941], [0.819, 9.331, 6.792], [7.14, 4.174, 12.499], [2.749, 7.837, 8.307], [1.814, 3.294, 6.226], [8.073, 8.008, 9.723], [2.727, 1.357, 12.944], [2.664, 3.841, 13.573], [4.418, 6.582, 12.927], [4.045, 6.986, 11.388], [6.019, 4.172, 6.615], [0.948, 5.666, 8.565], [7.553, 0.328, 13.071], [6.387, 10.069, 9.742], [9.992, 1.498, 7.714], [7.506, 6.8, 12.996], [1.41, 1.772, 5.816], [4.313, 4.1, 10.132], [2.364, 9.515, 6.341], [7.235, 5.285, 6.47], [1.956, 2.043, 15.353], [2.888, 3.576, 10.832], [0.651, 7.893, 9.869], [9.968, 2.639, 10.886], [7.818, 5.568, 11.968], [4.112, 3.984, 8.532], [5.928, 7.349, 8.48], [10.37, 1.303, 6.132], [7.19, 5.765, 10.474], [0.306, 2.961, 12.267], [1.483, 3.366, 7.824], [7.94, 9.821, 11.826], [4.583, 8.353, 10.662], [8.364, 2.493, 10.913], [4.434, 5.676, 10.517], [8.346, 4.826, 5.353], [8.381, 6.539, 17.023], [3.326, 5.346, 22.836], [10.325, 0.095, 22.833], [8.586, 6.612, 21.043], [6.824, 7.874, 22.646], [0.299, 9.512, 19.755], [6.624, 1.543, 12.482], [3.359, 7.349, 20.043], [5.936, 8.92, 19.27], [1.423, 1.439, 21.128], [5.033, 6.883, 21.021], [10.326, 3.872, 24.222], [0.792, 9.528, 15.444], [8.574, 2.579, 24.593], [8.915, 4.15, 16.935], [1.575, 1.209, 23.116], [9.42, 5.565, 12.126], [5.074, 7.831, 24.602], [3.326, 3.871, 24.219], [1.599, 7.053, 20.914], [5.077, 1.208, 23.116], [10.474, 1.61, 18.941], [6.588, 6.199, 19.012], [8.773, 1.323, 20.989], [3.324, 2.62, 22.633], [9.542, 10.232, 15.579], [1.893, 0.219, 17.54], [1.579, 5.019, 24.653], [3.325, 0.093, 22.83], [8.575, 6.464, 23.133], [1.574, 2.578, 24.587], [3.132, 8.076, 14.755], [10.213, 7.677, 20.456], [8.576, 10.275, 24.65], [10.326, 5.348, 22.84], [6.843, 2.756, 20.383], [10.324, 9.128, 24.229], [1.806, 0.315, 19.576], [8.44, 8.987, 20.154], [5.075, 2.577, 24.588], [10.318, 2.624, 22.635], [5.295, 2.786, 16.64], [5.076, 5.018, 24.652], [6.873, 7.554, 20.462], [10.316, 7.875, 22.647], [8.573, 7.832, 24.608], [3.446, 9.638, 19.819], [6.824, 2.622, 22.634], [5.217, 1.13, 20.888], [8.575, 1.212, 23.119], [2.31, 8.871, 16.505], [5.078, 6.46, 23.13], [6.827, 3.871, 24.221], [8.53, 3.82, 20.225], [5.174, 3.766, 20.693], [9.957, 5.967, 14.9], [1.63, 2.339, 17.255], [3.325, 9.127, 24.225], [6.827, 5.347, 22.838], [1.576, 10.274, 24.647], [10.272, 2.912, 20.593], [5.074, 10.274, 24.648], [1.573, 7.832, 24.6], [8.577, 5.02, 24.654], [2.78, 5.521, 17.306], [3.19, 3.566, 20.522], [6.826, 9.126, 24.228], [1.289, 4.148, 20.726], [1.576, 6.461, 23.13], [6.826, 0.094, 22.833], [3.323, 7.872, 22.645], [3.279, 5.367, 19.319], [5.964, 4.798, 16.355], [4.107, 9.92, 16.169], [3.431, 3.538, 17.092], [9.332, 7.126, 13.622], [10.165, 5.945, 17.017], [8.922, 0.137, 19.296], [2.696, 2.21, 19.101], [8.804, 2.966, 15.362], [4.984, 9.342, 14.699], [1.641, 4.352, 12.096], [3.174, 7.584, 18.005], [1.262, 6.938, 16.582], [6.621, 10.144, 14.222], [8.832, 8.576, 14.658], [7.193, 2.196, 15.87], [4.525, 2.284, 14.808], [3.624, 5.648, 15.473], [5.183, 0.104, 19.326], [8.972, 10.088, 17.505], [7.152, 0.859, 19.192], [5.531, 7.568, 15.018], [1.004, 4.408, 17.296], [6.546, 3.379, 18.372], [4.947, 1.156, 17.825], [10.306, 6.57, 18.777], [10.024, 1.773, 16.179], [7.17, 5.095, 17.676]]}, "structure_after_r2SCAN": {"cell_angstrom": [10.5, 10.5, 30.0], "elements": "O Si Si Si O O O Si O O O Si Si O Si O Si Si Si O Si O O Si O O O Si Si O O O O O Si O O Si O O Si O O O O Si O O Si O O O O Si O Si O O O Si Si O O Si O O O O O O O O O O O O O O O Hf O O O Hf O O O Hf O O Hf O Hf O O O O Hf O O O Hf O O Hf O O Hf Hf Hf O O O Hf O Hf O O O O O Hf Hf Hf Hf O O O Hf Hf O O Hf O O O Hf Hf Hf O Hf O O O O O O Nb Nb Nb O Te Nb Te O O O O O O O Nb O O O O O O O O Nb", "tags": "001111000001101110010001101001100011101001111100110101001111100011011110122121111112121212212111211222211221211221212212121221111222122211212221111111111111111111111111111", "positions_angstrom": [[3.377, 3.662, 6.023], [4.443, 4.417, 7.007], [7.267, 6.699, 9.153], [6.871, 2.857, 11.557], [0.192, 7.997, 12.475], [2.453, 7.095, 11.43], [4.053, 10.207, 8.472], [3.452, 9.07, 7.469], [10.32, 10.194, 5.837], [0.429, 7.787, 7.12], [9.6, 4.135, 7.335], [3.031, 2.346, 14.109], [4.829, 9.856, 9.893], [0.727, 4.237, 5.38], [4.181, 6.825, 14.464], [4.154, 0.482, 10.828], [1.274, 8.214, 11.32], [1.226, 7.245, 8.469], [0.24, 4.218, 8.453], [4.142, 9.787, 13.054], [5.361, 7.169, 6.952], [0.87, 9.965, 8.292], [9.397, 2.346, 5.346], [7.867, 9.541, 10.169], [0.344, 1.426, 10.25], [4.699, 8.564, 6.565], [8.88, 0.861, 13.733], [9.644, 3.925, 5.748], [10.428, 0.563, 8.967], [1.948, 9.688, 11.479], [9.05, 10.344, 9.449], [4.219, 6.012, 6.884], [7.773, 5.666, 7.979], [6.551, 6.678, 5.96], [3.173, 0.1, 12.055], [5.581, 3.232, 10.616], [10.273, 3.903, 9.926], [0.819, 9.331, 6.792], [7.164, 4.157, 12.474], [2.749, 7.837, 8.307], [1.814, 3.294, 6.226], [8.086, 7.995, 9.692], [2.695, 1.425, 12.804], [2.616, 3.88, 13.545], [4.462, 6.59, 12.864], [4.069, 7.01, 11.346], [6.019, 4.172, 6.615], [0.948, 5.666, 8.565], [7.537, 0.324, 13.004], [6.411, 10.07, 9.666], [9.992, 1.498, 7.714], [7.496, 6.782, 12.969], [1.41, 1.772, 5.816], [4.297, 4.126, 10.128], [2.364, 9.515, 6.341], [7.235, 5.285, 6.47], [1.988, 1.997, 15.25], [2.859, 3.642, 10.82], [0.65, 7.898, 9.854], [9.959, 2.639, 10.881], [7.813, 5.565, 11.938], [4.112, 3.984, 8.532], [5.928, 7.349, 8.48], [10.37, 1.303, 6.132], [7.151, 5.76, 10.458], [0.298, 2.998, 12.246], [1.483, 3.366, 7.824], [7.897, 9.771, 11.788], [4.621, 8.38, 10.643], [8.355, 2.495, 10.874], [4.437, 5.706, 10.458], [8.346, 4.826, 5.353], [8.378, 6.559, 16.823], [3.239, 5.404, 22.647], [10.238, 0.153, 22.644], [8.5, 6.669, 20.847], [6.737, 7.931, 22.457], [0.219, 9.558, 19.581], [6.599, 1.518, 12.396], [3.283, 7.403, 19.91], [5.886, 8.989, 19.08], [1.336, 1.49, 20.94], [4.969, 6.93, 20.838], [10.239, 3.93, 24.033], [0.799, 9.557, 15.278], [8.487, 2.636, 24.404], [8.902, 4.16, 16.826], [1.488, 1.266, 22.927], [9.416, 5.601, 12.015], [4.987, 7.888, 24.412], [3.239, 3.928, 24.03], [1.511, 7.106, 20.746], [4.99, 1.266, 22.927], [10.42, 1.65, 18.758], [6.507, 6.295, 18.777], [8.696, 1.372, 20.793], [3.237, 2.677, 22.443], [9.564, 10.289, 15.426], [1.847, 0.224, 17.404], [1.492, 5.076, 24.464], [3.238, 0.15, 22.641], [8.488, 6.522, 22.944], [1.487, 2.636, 24.398], [3.164, 8.1, 14.658], [10.131, 7.735, 20.294], [8.488, 10.333, 24.461], [10.239, 5.406, 22.651], [6.774, 2.804, 20.203], [10.237, 9.186, 24.039], [1.75, 0.321, 19.435], [8.364, 9.042, 19.969], [4.988, 2.635, 24.399], [10.231, 2.681, 22.446], [5.285, 2.859, 16.477], [4.989, 5.075, 24.462], [6.794, 7.61, 20.273], [10.229, 7.933, 22.458], [8.486, 7.89, 24.419], [3.39, 9.662, 19.673], [6.737, 2.679, 22.444], [5.143, 1.165, 20.701], [8.488, 1.269, 22.929], [2.289, 8.898, 16.384], [4.99, 6.518, 22.94], [6.74, 3.928, 24.032], [8.452, 3.872, 20.037], [5.104, 3.81, 20.495], [9.976, 5.931, 14.757], [1.616, 2.36, 17.133], [3.238, 9.184, 24.036], [6.74, 5.404, 22.649], [1.489, 10.331, 24.458], [10.202, 2.959, 20.406], [4.987, 10.331, 24.459], [1.486, 7.89, 24.411], [8.49, 5.077, 24.465], [2.748, 5.547, 17.199], [3.119, 3.59, 20.374], [6.738, 9.184, 24.038], [1.215, 4.192, 20.521], [1.488, 6.519, 22.941], [6.739, 0.151, 22.644], [3.236, 7.929, 22.456], [3.211, 5.41, 19.194], [6.025, 4.835, 16.127], [4.12, 9.909, 16.146], [3.428, 3.577, 16.956], [9.331, 7.145, 13.548], [10.157, 5.963, 16.878], [8.862, 0.188, 19.118], [2.662, 2.212, 18.95], [8.79, 3.031, 15.243], [5.001, 9.374, 14.671], [1.608, 4.398, 12.079], [3.118, 7.616, 17.87], [1.236, 6.965, 16.434], [6.647, 10.179, 14.204], [8.843, 8.594, 14.573], [7.203, 2.225, 15.72], [4.537, 2.307, 14.639], [3.643, 5.676, 15.388], [5.122, 0.161, 19.127], [8.942, 10.134, 17.323], [7.086, 0.908, 19.0], [5.56, 7.598, 14.953], [0.987, 4.418, 17.15], [6.488, 3.439, 18.193], [4.912, 1.239, 17.641], [10.26, 6.591, 18.628], [10.017, 1.829, 16.012], [7.15, 5.143, 17.515]]}, "run_times": ["melt and quench of 2 cells with the learned potential PET-MAD, 64 runs (171 atoms): 3,088 to 7,959 s each on 4 vCPUs (AMD EPYC, Intel Xeon).", "r²SCAN relaxation, 128 runs (171 atoms): 127 to 1,144 s each on 16 vCPUs (AMD EPYC, Intel Xeon).", "HSE06 single point, 4 runs (171 atoms): 452 to 833 s each on 16 vCPUs (AMD EPYC, Intel Xeon)."]}